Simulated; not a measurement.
{"formula": "HIO3", "space_group": "P2_12_12_1", "property": "lattice thermal conductivity", "of": {"temperature_K": 600}, "method": {"name": "the phonons' Boltzmann equation with three-phonon, four-phonon and isotope scattering, and wave-like tunnelling between branches, on forces from r²SCAN+rVV10", "program": "The DFT code, phono3py 4.13 and FourPhonon 1.3, with our own scripts for the force constants", "known_error": "In our tests near 300 K, some in PBEsol, crystals that were too anharmonic for this method or had imaginary modes came out at 0.3 to 4 times the measured value."}, "notes": ["Wavevectors q are in the reciprocal axes of the conventional cell.", "The values leave out spin–orbit coupling.", "The remaining notes are on the crystal's structure and ground state.", "The gap in r²SCAN+rVV10 is typically 20 to 30% too narrow, by our tests.", "With spin–orbit coupling a gap in r²SCAN+rVV10 is usually too narrow, so it needn't be nearer the real one than the gap without."], "caution": "Some of these results are doubtful; see the notes after them.", "values": {"conductivity_W_per_m_K": null}, "structure": {"cell": {"a": 5.449, "b": 5.782, "c": 7.587}, "sites": [["H", "4a", 0.2411, 0.1755, 0.3678], ["I", "4a", 0.2102, 0.5916, 0.338], ["O", "4a", 0.0724, 0.9748, 0.2566], ["O", "4a", 0.1, 0.6657, 0.5538], ["O", "4a", 0.16, 0.6968, 0.9203]], "relaxed_in": "r²SCAN+rVV10", "starting_structure": "a measured one, of the deuterated compound, from the Crystallography Open Database"}, "ground_state": {"method": "r²SCAN+rVV10", "program": "dft", "energy_above_hull_meV_per_atom": 0, "magnetic_order": "none"}, "notes_on_the_results": {"notes": ["The conductivity isn't settled, since the calculation gives its phonons a mean width of 19.4% of their frequencies, counting none as over 100%, which is too wide for the method, whose limit is 8%. That width may be the method's error, since the crystal has stiff bonds, with phonons up to 3191 cm⁻¹, and where such bonds swing, as in a molecular ion, this method can overstate four-phonon scattering. Without four-phonon scattering, whose calculated rates are unsure once they are so high, the mean width would be 3.6%. The fitted force constants give no imaginary phonon.", "Much of the heat would pass by tunnelling between modes, which this method overestimates in a crystal of weakly bound layers, chains or molecules. The solution itself came to 1.75 W/(m K), as a mean over directions. That and the figures below may be far off, and count as no values. In our tests, crystals that were too anharmonic mostly came out at 0.4 to 0.9 times their measured conductivities, but CuI at 4 times. The force constants were fitted to the forces in 70 randomly displaced supercells, with Born charges found by perturbation theory with r²SCAN.", "By direction, the solution came to 1.37 W/(m K) along a, 2.41 along b and 1.47 along c. The lowest isn't settled, since much of it is tunnelling between modes, which this method overestimates across weakly bound layers or chains. The middle principal value, 1.47, may be too high, since 44% of it is tunnelling between modes, which this method overestimates across weakly bound chains or molecules.", "The heat capacity is 2.89 MJ/(m³ K). In displacements as large as classical thermal motion's, the cubic forces are 23% of the harmonic ones. The strongest bonds set that figure, which says little of a loosely held atom. Over all the modes, most of which carry little heat, the phonons' widths are on average 19.4% of their frequencies, and would be 3.6% without four-phonon scattering. Four-phonon collisions make 20% of the scattering of those that carry the heat.", "Half of the heat is carried by phonons below 45 cm⁻¹, and nine tenths below 150, in a spectrum that reaches 3191 and whose widest gap runs from 1199 to 3127. Half is carried by free paths of over 6.0 nm, in modes that hold 1.3% of the heat capacity. Half is carried by phonons that are faster than 2.0 km/s, and half by those that live longer than 2.8 ps. These medians follow whichever modes still carry the heat, so more scattering can raise them.", "By frequency, in steps of 50 cm⁻¹ from zero, the shares of the heat are 55, 29, 5, 2, 2, 0 and 2%, with 4% above 350. By branch, counted from the lowest at each wavevector, the first 6 carry 27, 25, 23, 3, 4 and 2%, and the other 54 together 16%.", "These are the 8 modes with the largest shares of the heat on this mesh of 315 wavevectors, each with its number of equivalent wavevectors, its frequency, speed and lifetime, and their joint share: branch 3 at q = (1/9, 0, 0), ×2, 21 cm⁻¹, 3.0 km/s, 19 ps, 3.6%; branch 3 at q = (0, 1/7, 0), ×2, 31 cm⁻¹, 3.6 km/s, 7.0 ps, 2.5%; branch 3 at q = (1/9, 1/7, 1/5), ×8, 49 cm⁻¹, 3.2 km/s, 2.8 ps, 2.3%; branch 1 at q = (1/9, 1/7, 1/5), ×8, 28 cm⁻¹, 2.2 km/s, 5.5 ps, 2.2%; branch 3 at q = (1/9, 0, 1/5), ×4, 38 cm⁻¹, 3.4 km/s, 4.0 ps, 2.1%; branch 1 at q = (1/9, 0, 1/5), ×4, 23 cm⁻¹, 2.2 km/s, 8.3 ps, 1.9%; branch 3 at q = (0, 0, 1/5), ×2, 29 cm⁻¹, 3.4 km/s, 5.6 ps, 1.9%; branch 2 at q = (1/9, 1/7, 1/5), ×8, 31 cm⁻¹, 2.2 km/s, 4.5 ps, 1.9%. The modes nearest Γ also stand for the longer waves that the mesh misses, so their shares, and those of the lowest frequencies, depend on the mesh. The four-phonon rates are sampled at random, so the lifetime and share of a mode that is scattered mostly that way can be far off.", "It would be 15% higher without four-phonon scattering, the same with one isotope of each element, and the same by relaxation times, which treat every collision as resisting the flow. Tunnelling between modes gives 56% of it, or 0.98 W/(m K), which is left out of the shares of the heat above. Our own correction for the longest sound waves, which phono3py's mesh samples poorly, gives 6% of the conductivity. In grains of 100 nm, whose walls scatter every phonon, it is 1.68 W/(m K), or 96% as much. That includes 0.98 W/(m K) of tunnelling, which was calculated again with the walls' scattering added to the modes' widths. Of the heat in those grains, tunnelling aside, half is carried below 49 cm⁻¹ and nine tenths below 166, and the lowest three branches carry 73%. Tunnelling isn't calculated again for the mean values without four-phonon scattering and with one isotope of each element, but is held at 0.98 W/(m K).", "By the fitted force constants, the lowest optical mode at Γ is 66 cm⁻¹, moving the atoms mostly along b, with 80% of its kinetic energy on I and 20% on O; and the lowest mode of the waves that double the cell, at q = (0, 0, 1/2), is 43 cm⁻¹, moving the atoms mostly along b, with 75% of its kinetic energy on I and 25% on O. A mode can be low because its atoms are heavy, so these shares needn't show which atom is held most loosely.", "At 600 K its phonons are strongly damped. Heat then also shifts their frequencies, which is left out, and can change the value by a third or more. The widths and the four-phonon share may be too high, and the conductivity too low, since the crystal has stiff bonds, with phonons up to 3191 cm⁻¹, and where such bonds swing, as in a molecular ion, this method can overstate four-phonon scattering. Hydrogen's zero-point motion is large, and its effect on the force constants is left out. In our test, r²SCAN gave LiH 1.5 times its measured conductivity, and NaH 3 times a pressed pellet's.", "A separate calculation of its harmonic spectrum, by frozen waves, found no imaginary mode at its own wavevectors.", "The remaining notes are on the crystal's structure and ground state.", "Its volume ends 5% smaller than in the measured structure from which it began. The calculation leaves out thermal and zero-point expansion."]}, "run_times": {"this_property": ["Drawing of randomly displaced supercells: 2 s on 4 vCPUs (AMD EPYC).", "r²SCAN+rVV10 single point, 74 runs: from 4 s (60 atoms, 2×2×2 k-mesh) to 18 s (100 atoms, 6 k-points) on 16 vCPUs (AMD EPYC), summing to 14 min.", "r²SCAN DFPT permittivity and Born charges with their ground state (20 atoms, 36 k-points, further k-points of its own for the field's response): 17 s on 16 vCPUs (AMD EPYC).", "phono3py and FourPhonon, phonon Boltzmann transport with three-phonon scattering and randomly sampled four-phonon processes, after a fit of force constants to given forces (20 atoms, 315 three-phonon q-points): 5.2 min on 16 vCPUs (AMD EPYC).", "Together these used 5.2 vCPU-hours."]}}